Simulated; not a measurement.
{"formula": "Ba4Mn3HfO12", "space_group": "R-3m", "property": "electric field gradients and quadrupole couplings", "method": {"name": "r²SCAN+U (U = 1.7 eV on Mn)", "program": "dft", "known_error": "In our tests on 74 crystals, none a known magnet or with a U, 83 quadrupole couplings lay typically 10% from the measured ones, but small ones can be far off, and in four salts with nearly degenerate d orbitals Fe's Mössbauer splittings were mostly 1.6 to 3 times too large."}, "notes": ["The gradients are for atoms at rest. Vzz is the tensor's principal value of largest size. A coupling is the size of eQVzz/h, for the isotope's tabulated quadrupole moment Q (Stone, IAEA, INDC(NDS)-0833, 2021). A site's number counts its element's sites in the structure's order.", "Spin–orbit coupling is left out, which can move the gradients at and beside Hf. In our tests it moved some heavy elements' by next to nothing, and Bi's in Bi₂Se₃ by over half.", "The gradients are those of the magnetic state, whose order, uneven filling of the orbitals or slight distortion can give a site a gradient or an asymmetry that the structure's symmetry forbids. Where it makes a site's atoms differ, the largest is given. An NQR line leaves out the hyperfine field of that order, which would split it.", "The remaining notes are on the crystal's structure and ground state.", "In our tests on oxides, the gap in r²SCAN with a U missed measured ones by 0.5 eV on average, and was about as often too wide as too narrow.", "r²SCAN+U can choose the wrong magnetic order, or give one to a crystal that really has none."], "values": {"sites": {"Ba1": {"Vzz_1e21_V_per_m2": 3.83, "asymmetry": 0.0, "isotope": "137Ba", "quadrupole_coupling_size_MHz": 21.8, "highest_NQR_line_MHz": 10.9}, "Ba2": {"Vzz_1e21_V_per_m2": 6.27, "asymmetry": 0.0, "isotope": "137Ba", "quadrupole_coupling_size_MHz": 35.8, "highest_NQR_line_MHz": 17.9}, "Mn1": {"Vzz_1e21_V_per_m2": -1.92, "asymmetry": 0.0, "Vzz_axis": "along c", "isotope": "55Mn", "quadrupole_coupling_size_MHz": 15.3, "highest_NQR_line_MHz": 4.6}, "Mn2": {"Vzz_1e21_V_per_m2": -0.38, "asymmetry": 0.0, "Vzz_axis": "along c", "isotope": "55Mn", "quadrupole_coupling_size_MHz": 3.02, "highest_NQR_line_MHz": 0.907}, "Hf": {"Vzz_1e21_V_per_m2": 4.69, "asymmetry": 0.0, "isotope": "177Hf", "quadrupole_coupling_size_MHz": 382, "highest_NQR_line_MHz": 81.9}, "O1": {"Vzz_1e21_V_per_m2": -7.41, "asymmetry": 0.18, "isotope": "17O", "quadrupole_coupling_size_MHz": 4.59, "highest_NQR_line_MHz": 1.37}, "O2": {"Vzz_1e21_V_per_m2": 6.14, "asymmetry": 0.02, "isotope": "17O", "quadrupole_coupling_size_MHz": 3.8, "highest_NQR_line_MHz": 1.14}}}, "structure": {"cell": {"a": 5.732, "c": 28.128}, "sites": [["Ba", "6c", 0, 0, 0.2145], ["Ba", "6c", 0, 0, 0.3708], ["Mn", "3a", 0, 0, 0], ["Mn", "6c", 0, 0, 0.0889], ["Hf", "3b", 0, 0, 0.5], ["O", "18h", 0.1466, 0.8534, 0.9568], ["O", "18h", 0.1614, 0.8386, 0.1247]], "relaxed_in": "r²SCAN+U (U = 1.7 eV on Mn)", "starting_structure": "a guess, made by putting other elements into another crystal's structure, and relaxing or resizing it with learned potentials"}, "ground_state": {"method": "r²SCAN+U", "program": "dft", "energy_above_hull_meV_per_atom": 0, "magnetic_order": "antiferromagnetic"}, "notes_on_the_results": {"notes": ["By Löwdin's projections, Mn1's d orbitals hold 5.05 electrons, and dxy + dx²−y² − (dxz + dyz)/2 − dz² is +0.01, with z along the axis of Vzz; Mn2's d orbitals hold 5.00 electrons, and dxy + dx²−y² − (dxz + dyz)/2 − dz² is −0.01, with z along the axis of Vzz. These counts move charge from anions to cations, so they compare only between sites with like neighbours, and to about 0.03 electron. A positive imbalance makes Vzz more positive, but uneven p orbitals, which aren't counted, often outweigh it."]}, "run_times": {"this_property": ["r²SCAN+U single point with electric field gradients (40 atoms, 100 k-points, spin-polarised): 41 s on 16 vCPUs (AMD EPYC).", "r²SCAN+U single point (40 atoms, 100 k-points, spin-polarised): 66 s on 16 vCPUs (AMD EPYC).", "Together these used 29 vCPU-minutes."]}}